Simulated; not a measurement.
{"formula": "Na3Ag2HP4O14", "space_group": "P-1", "property": "orbital make-up of the electronic states", "method": {"name": "r²SCAN, with Löwdin's projections of the states", "program": "our DFT code", "known_error": "In our tests on 61 crystals, our DFT code and VASP agreed within 0.05 eV on a centre and 1 point on a share nine times in ten, but another choice of orbitals often changes a share by 10 to 60% of itself, and typically moves a centre by 0.1 eV, or by 0.3 for an early metal's d and 0.7 for a metal's p."}, "notes": ["Our DFT code projects the states on free atoms' orbitals, made orthogonal by Löwdin's method, and our own script averages over energy, so counts and shares are approximate.", "A shell's centre is the mean energy of the middle 80% of its filled states, over all its element's atoms, and its marks are the means around their 10% and 90% points. Its count includes its share of the bonds, so a formally empty shell has one too.", "Energies are from the valence-band top, and states are counted down to −12 eV. A shell may have gaps between its marks, so its centre is a mean and needn't be a level. Weight in a distant band can pull a mark far out, and the centre too.", "The shares of the highest filled and the lowest empty state are means over any states that are degenerate with them. Those within 0.3 eV can differ, since a flatter band nearby can outweigh that state.", "The rest of the states lies in shells that aren't named, such as most elements' outer s, or in no orbital, as between the atoms. Most metals' empty p shells aren't projected on, so their neighbours' counts and shares take in part of that weight.", "The remaining notes are on the crystal's structure and ground state.", "r²SCAN can choose the wrong magnetic order, or give one to a crystal that really has none."], "caution": "Some of these results are doubtful; see the notes after them.", "structure": {"cell": {"a": 5.269, "b": 5.324, "c": 12.977, "alpha": 94.72, "beta": 97.23, "gamma": 119.26}, "sites": [["Na", "1a", 0, 0, 0], ["Na", "2i", 0.3413, 0.1805, 0.5315], ["Ag", "2i", 0.2613, 0.052, 0.2676], ["H", "1c", 0, 0.5, 0], ["P", "2i", 0.0567, 0.5639, 0.6427], ["P", "2i", 0.2567, 0.5718, 0.8635], ["O", "2i", 0.021, 0.2284, 0.4044], ["O", "2i", 0.0976, 0.6537, 0.7686], ["O", "2i", 0.1201, 0.2411, 0.846], ["O", "2i", 0.1922, 0.7572, 0.3858], ["O", "2i", 0.1885, 0.6828, 0.9623], ["O", "2i", 0.3553, 0.6016, 0.6235], ["O", "2i", 0.4135, 0.2721, 0.1375]], "relaxed_in": "r²SCAN", "starting_structure": "a calculated one from the Open Quantum Materials Database"}, "values": {"filled_shells": {"Ag 4d": {"electrons_per_atom": 9.4, "centre_eV": -2.75, "lower_mark_eV": -5.0, "upper_mark_eV": -1.0}, "H 1s": {"electrons_per_atom": 0.4, "centre_eV": -8.02, "lower_mark_eV": -10.3, "upper_mark_eV": -5.3}, "P 3p": {"electrons_per_atom": 1.1, "centre_eV": -5.63, "lower_mark_eV": -9.1, "upper_mark_eV": -2.6}, "O 2p": {"electrons_per_atom": 5.0, "centre_eV": -3.32, "lower_mark_eV": -7.0, "upper_mark_eV": -1.0}}, "shares_within_0.3_eV_of_the_valence_band_top_percent": {"O 2p": 60, "Ag 4d": 35, "P 3p": 1, "the rest": 4}, "shares_within_0.3_eV_of_the_conduction_band_bottom_percent": {"Ag 4d": 48, "O 2p": 45, "P 3p": 1, "the rest": 5}, "shares_of_the_highest_filled_state_percent": {"O 2p": 60, "Ag 4d": 35, "P 3p": 1, "the rest": 4}, "shares_of_the_lowest_empty_state_percent": {"Ag 4d": 49, "O 2p": 44, "P 3p": 2, "the rest": 5}}, "ground_state": {"method": "r²SCAN", "program": "our DFT code", "energy_above_hull_meV_per_atom": 12, "magnetic_order": "antiferromagnetic"}, "notes_on_the_results": {"notes": ["What a shell has below the lowest energy that is counted, as in the 2s bands of N, O and F, is left out, so its count can be short. That limit may run through a band here, so the marks and centres of H 1s may depend on it.", "The remaining notes are on the crystal's structure and ground state.", "Without a U, the gap in r²SCAN of a compound with moments on an open d shell can be several times too narrow."]}, "run_times": {"this_property": ["Our DFT code, r²SCAN single point with density of states (48 atoms, 72 k-points, 330-point k-mesh for the density of states, spin-polarised): 6.1 min on 16 vCPUs (Intel Xeon)."]}}